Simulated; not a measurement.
{"formula": "Ba2Pd6GaBi", "space_group": "C2/m", "property": "relaxed structure and formation energy", "method": {"name": "r²SCAN", "program": "our DFT code", "known_error": "On alloys and other crystals with few anions or none in our tests, it missed measured formation enthalpies by 0.05 eV per atom and volumes by 1.5% on average. Its competing phases and elements may have used any of our builds. Put on one zero, their energies agreed within 0.13 meV per atom in nine of ten, but about one magnetic run in fifty ended in another state."}, "notes": ["A learned potential took the relaxation's first steps, and DFT finished it. No distortion of lower symmetry was looked for, except any that an order of spins or orbitals brings, so the crystal may be unstable against one.", "The values with spin–orbit coupling rest on a further run, with no atom moved. All the others leave it out. In our tests on six compounds, our DFT code and VASP differed by 0.01 eV per atom on average in the coupling's effect on the formation energy.", "The hull is built from a list of measured and predicted phases of these elements, in the same method. Most of those were relaxed by a learned potential and then loosely by DFT, which in a few left the potential's cell as it was.", "In our tests the cohesive energies of 22 transition metals missed by 0.4 eV per atom on average, and a compound carries its elements' errors in proportion.", "Without spin–orbit coupling, which lowers free atoms of Tl, Pb, Bi and Po, the cohesive energy is too high.", "The states at the Fermi level are averaged over about 0.1 eV.", "A label such as Pd1 counts that element's sites, in the structure's order.", "Our list of phases has no other structure of this formula, so none was compared."], "values": {"formation_energy_eV_per_atom": -0.594, "energy_above_hull_meV_per_atom": 65, "cohesive_energy_eV_per_atom": 3.97, "band_gap_eV": 0.0, "states_at_fermi_level_per_eV_per_atom": 0.46, "unenhanced_sommerfeld_coefficient_mJ_per_K2_per_mol_of_atoms": 1.07, "density_g_per_cm3": 8.4, "volume_Å3_per_atom": 23.56, "magnetic_order": "none", "formation_energy_with_spin_orbit_eV_per_atom": -0.581, "band_gap_with_spin_orbit_eV": 0.0, "states_at_fermi_level_with_spin_orbit_per_eV_per_atom": 0.46, "dimensions_of_bonding": 3, "is_polar": false, "nearest_neighbours_Å": {"Pd–Ga": 2.51, "Pd–Bi": 2.71, "Ba–Pd": 3.26}, "neighbours": {"Ba": "11 Pd at 3.26 to 3.66 Å, 2 Ga at 3.71 Å and 2 Bi at 3.78 Å [1 more Bi at 4.45 Å]", "Pd1": "1 Ga at 2.53 Å, 4 Pd (2 at 2.68 and 2 at 2.78 Å), 1 Bi at 2.77 Å and 3 Ba (2 at 3.26 and 1 at 3.52 Å) [2 more Pd at 3.48 Å]", "Pd2": "1 Ga at 2.51 Å, 4 Pd at 2.68 to 2.97 Å, 1 Bi at 2.71 Å and 4 Ba at 3.34 to 3.66 Å", "Ga": "6 Pd (4 at 2.51 and 2 at 2.53 Å)", "Bi": "6 Pd (4 at 2.71 and 2 at 2.77 Å) and 4 Ba at 3.78 Å [2 more Ba at 4.45 Å]"}, "lowest_mixture_of_other_formulas": [{"formula": "BaPd2", "space_group": "Fd-3m", "share_of_atoms": 0.45, "formation_energy_eV_per_atom": -0.648, "structure_is_from": "the Materials Project"}, {"formula": "Pd2Ga", "space_group": "Pnma", "share_of_atoms": 0.3, "formation_energy_eV_per_atom": -0.645, "structure_is_from": "the Materials Project"}, {"formula": "BaPd2Bi2", "space_group": "P2_1/m", "share_of_atoms": 0.25, "formation_energy_eV_per_atom": -0.698, "structure_is_from": "the Materials Project"}], "energy_above_that_mixture_meV_per_atom": 65}, "structure": {"cell": {"a": 12.433, "b": 5.736, "c": 8.676, "beta": 130.39}, "sites": [["Ba", "4i", 0.2583, 0, 0.7154], ["Pd", "4i", 0.2438, 0, 0.1072], ["Pd", "8j", 0.0274, 0.2412, 0.7857], ["Ga", "2a", 0, 0, 0], ["Bi", "2d", 0, 0.5, 0.5]], "relaxed_in": "r²SCAN", "before_relaxation": {"source": "a calculated one from the Alexandria database", "space_group": "C2/m", "cell": {"a": 12.57, "b": 5.815, "c": 8.731, "beta": 130.55}, "sites": [["Ba", "4i", 0.2574, 0, 0.7156], ["Pd", "4i", 0.2443, 0, 0.1062], ["Pd", "8j", 0.0265, 0.2409, 0.7836], ["Ga", "2a", 0, 0, 0], ["Bi", "2d", 0, 0.5, 0.5]]}}, "notes_on_the_results": {"notes": ["The formation energy is relative to bcc Ba, fcc Pd (ferromagnetic in r²SCAN, unlike the real metal; the moments lower that metal by about 10 meV per Pd atom), α-Ga and rhombohedral Bi.", "No lower state came from starting with parallel spins."]}, "run_times": {"relaxation_and_ground_state": ["The learned potential PET-MAD, first guess at the structure, which DFT may not use (10 atoms): 10 s on 4 vCPUs (Intel Xeon).", "Our DFT code, r²SCAN single point, 2 runs (10 atoms): 13 s (45 k-points, spin-polarised) and 16 s (144 k-points, light settings) on 4 vCPUs.", "Our DFT code, r²SCAN single point, 3 runs (10 atoms): from 6 s to 10 s (both of those: 144 k-points, spin-polarised, light settings) on 16 vCPUs (AMD EPYC), summing to 25 s.", "Our DFT code, r²SCAN relaxation (10 atoms, 180 k-points, 6 steps): 17 s on 16 vCPUs (AMD EPYC).", "Our DFT code, r²SCAN single point with band energies (10 atoms, 200 k-points, bands at 276 k-points): 26 s on 16 vCPUs (AMD EPYC).", "Our DFT code, r²SCAN single point with density of states (10 atoms, 75 k-points, 600-point k-mesh for the density of states): 12 s on 16 vCPUs (AMD EPYC).", "Our DFT code, r²SCAN+SOC single point with density of states (10 atoms, 75 k-points, 600-point k-mesh for the density of states): 45 s on 16 vCPUs (AMD EPYC).", "Together these used 36 vCPU-minutes."]}}